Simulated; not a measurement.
{"formula": "Rh4PdPt2", "space_group": "R-3m", "property": "band gap", "method": {"name": "HSE06, without phonons or spin–orbit coupling", "program": "dft", "known_error": "In our tests HSE06 closed several narrow gaps, of up to 0.3 eV, and an optical one of 0.75 eV. A zero can also be false where the real crystal has a lower symmetry."}, "notes": ["The remaining notes are on the crystal's structure and ground state.", "The magnetic orders were compared without spin–orbit coupling, which is strong on Rh, and can change which is lowest."], "caution": "Some of these results are doubtful; see the notes after them.", "structure": {"cell": {"a": 2.728, "c": 46.787}, "sites": [["Rh", "6c", 0, 0, 0.1439], ["Rh", "6c", 0, 0, 0.2857], ["Pd", "3a", 0, 0, 0], ["Pt", "6c", 0, 0, 0.429]], "relaxed_in": "r²SCAN", "starting_structure": "a calculated one from the Alexandria database"}, "values": {"band_gap_eV": 0.0}, "ground_state": {"method": "r²SCAN", "program": "dft", "energy_above_hull_meV_per_atom": 50, "band_gap_eV": 0.0, "band_gap_with_spin_orbit_eV": 0.0, "magnetic_order": "ferromagnetic", "kind_of_order_is_decided_in_this_method": false}, "notes_on_the_results": {"notes": ["Neither spin has a gap at the Fermi level in HSE06.", "The moments change markedly in HSE06: one on Rh is 1.23 μB, against 0.12 μB in r²SCAN.", "In a metal a hybrid usually overstates the moments of d electrons, so the larger moment needn't be the right one.", "The remaining notes are on the crystal's structure and ground state.", "The magnetic order is undecided, since the lowest states are too close to rank with confidence. DFT often gives a metal weak moments that the real one lacks, so this one's may not be real."]}, "run_times": {"this_property": ["HSE06 single point with band energies, unfinished (7 atoms, 196 k-points, bands at 6 k-points, spin-polarised): 5.0 h on 16 vCPUs (AMD EPYC).", "HSE06 single point (7 atoms, 196 k-points, spin-polarised): 22 s on 16 vCPUs (AMD EPYC).", "HSE06 single point with band energies (7 atoms, 196 k-points, bands at 6 k-points, spin-polarised): 50 s on 16 vCPUs (AMD EPYC).", "Together these used 80 vCPU-hours."]}}